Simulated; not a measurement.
{"formula": "CrMnCoGe", "space_group": "F-43m", "property": "plasma frequency and Fermi velocity", "method": {"name": "r²SCAN", "program": "The DFT code and BoltzTraP2 26.3.1", "known_error": "In our tests on 28 metals, its plasma frequencies missed the measured ones by 13% in the median and were mostly too high, most of all in the magnets Fe and FeSn, at 1.7 and 2.6 times the measured."}, "notes": ["BoltzTraP2 interpolated the bands from 145 irreducible k-points. The sums over the Fermi surface are at 300 K, without spin–orbit coupling. The plasma frequency is Drude's, unscreened. All electrons are taken to have one mean free path λ, which isn't calculated. Correlations that make electrons heavier are left out.", "These are the figures of the magnetic order that is given, and can change much with that order.", "The remaining notes are on the crystal's structure and ground state.", "r²SCAN puts the magnetic metals Cr, Fe and Co too low in energy beside many of their compounds, so one that has been made can seem unstable, most of all where that element is among its competing phases.", "r²SCAN can give a metal moments that are too large, or that the real one lacks, and can choose the wrong order."], "structure": {"cell": {"a": 5.807}, "sites": [["Cr", "4a", 0, 0, 0], ["Mn", "4c", 0.25, 0.25, 0.25], ["Co", "4d", 0.75, 0.75, 0.75], ["Ge", "4b", 0.5, 0.5, 0.5]], "relaxed_in": "r²SCAN", "starting_structure": "a calculated one from the Open Quantum Materials Database"}, "values": {"plasma_frequency_eV": 2.01, "rms_fermi_velocity_1e5_m_per_s": 2.31, "resistivity_times_mean_free_path_1e-16_ohm_m2": 30.2, "spin_polarisation_of_current_percent": 99}, "ground_state": {"method": "r²SCAN", "program": "dft", "energy_above_hull_meV_per_atom": 146, "magnetic_order": "ferrimagnetic"}, "notes_on_the_results": {"notes": ["The mean plasma frequency is 2.00 eV for the majority spin and 0.14 eV for the minority spin, which add in squares. In these sums the two spins have 0.35 and 0.00 states per eV and atom. With one relaxation time, the current's spin polarisation is 99%, in favour of the majority spin."]}, "run_times": {"this_property": ["r²SCAN single point with band energies, 3 runs (4 atoms, 16×16×16 k-mesh, spin-polarised): from 18 s (bands at 56 k-points) to 42 s (bands at 320 k-points) on 4 vCPUs (Intel Xeon), summing to 86 s.", "BoltzTraP2, band interpolation and Boltzmann transport, 2 runs (4 atoms, 8 bands): 5 s (56 irreducible k-points) and 5 s (145 irreducible k-points) on 4 vCPUs (Intel Xeon).", "Together these used 6.4 vCPU-minutes."]}}